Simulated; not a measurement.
{"formula": "MnFe5", "space_group": "Cmmm", "property": "magnetic moments under pressure", "method": {"name": "r²SCAN, from cells of slightly less and more volume with the shape and atoms relaxed, at 0 K", "program": "dft", "known_error": "In our tests of r²SCAN on three strongly magnetic metals, the net moment's fall with pressure was within 12% of the measured one in two of them, but three times too small in YFe₂, and in 29 crystals whose d ln m/d ln V was 1 or more, another meta-GGA found no magnetic order in half, and typically differed by a factor of two in the rest."}, "notes": ["The remaining notes are on the crystal's structure and ground state.", "r²SCAN puts the magnetic metals Cr, Fe and Co too low in energy beside many of their compounds, so one that has been made can seem unstable, most of all where that element is among its competing phases.", "r²SCAN can give a metal moments that are too large, or that the real one lacks, and can choose the wrong order."], "structure": {"cell": {"a": 4.102, "b": 12.283, "c": 2.924}, "sites": [["Mn", "2a", 0, 0, 0], ["Fe", "2c", 0.5, 0, 0.5], ["Fe", "4i", 0, 0.3372, 0], ["Fe", "4j", 0, 0.173, 0.5]], "relaxed_in": "r²SCAN", "starting_structure": "a calculated one from the Alexandria database"}, "values": {"log_moment_slope_with_log_volume": 0.57, "hydrostatic_bulk_modulus_GPa": 147}, "ground_state": {"method": "r²SCAN", "program": "dft", "energy_above_hull_meV_per_atom": 84, "magnetic_order": "ferromagnetic"}, "notes_on_the_results": {"notes": ["With 2% less and more volume (steps of 0.02 in ln V), and the shape and atoms relaxed, in the same magnetic order, the pressure changes by +2.97 and −2.90 GPa, which is a bulk modulus of 147 GPa. Each 1% of volume changes a by 0.34%, b by 0.31% and c by 0.35%.", "The integral of the spin density's size, which is 3.12 μB per atom, changes by −1.24% when squeezed and by +1.05% when stretched, so d ln m/d ln V is 0.57. The net moment changes by −0.198 and +0.157 μB per formula unit."]}, "run_times": {"this_property": ["r²SCAN relaxation in a fixed cell, 8 runs (6 atoms, 1,188 k-points, spin-polarised): from 12 s (3 steps) to 27 s (4 steps) on 16 vCPUs, summing to 2.8 min."]}}